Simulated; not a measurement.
{"guest": "Ag", "face": "C54-TiSi₂(111)", "about": "Ag in place of Si, from the face inwards. That bears on whether it gathers at the face of a growing film of TiSi2, or is buried in it. The face was cut from the crystal with a = 4.81, b = 8.27, c = 8.54 Å, with Si outermost.", "method": "Plane-wave PAW DFT in VASP 6.6.1, with its usual datasets at 450 eV. rev-vdW-DF2 made the structures, from the proposals of the learned potential PET-MAD. RPBE, BEEF-vdW and r²SCAN+rVV10 are single points on those, with all lengths scaled to each one's own lattice. The face is an ideal one, in a small cell with no other defect, and energies are electronic unless they say otherwise. The slab is Ti18Si36, 10.6 Å thick with its lowest 15 atoms held, in a cell of 0.68 nm² by 24.4 Å. Its k-mesh is 3×2 shifted for structures and 5×4 shifted for energies, which are extrapolated from a Gaussian smearing of 0.2 eV, and have a dipole correction. The slab's runs have no spin, and each state was tested for a magnet from one start in rev-vdW-DF2. As the clean slab relaxed, an atom moved by 1.07 Å from the ideal cut. Against rev-vdW-DF2's, lengths are +0.7% in RPBE, -0.1% in BEEF-vdW, -0.4% in r²SCAN+rVV10. The guest is counted from solid Ag, and the atom that it replaces from solid Si, which needn't be in equilibrium with this compound.", "search": "One Si atom was replaced in each of 4 of its planes. At each site, PET-MAD relaxed 32 starts up to 1.5 Å off the site, and DFT the lowest one or two that stayed within 2.4 Å of it and left the other atoms on theirs. Any structure in which whole planes of the film had slid was set aside, even if lower, since these values are for the unfaulted film. The guest may be lower between the atoms, on top of the face, or where a neighbour has filled the site, none of which is sought here, and nor is any barrier.", "known_errors": ["Our check against measurements, mostly quoted ones, had only lone atoms in pure metals, with no halogen and only two on a lattice site. It added the interstitials' zero-point energies. For the deepest H's energy against the enthalpy of solution in the bulk, in 14 cases (H), rev-vdW-DF2 was off by a mean 0.11 eV (24% of their mean size), and by 21% in the changes between them, which met our mark. The first figure is 42% in RPBE, 52% in BEEF-vdW and 23% in r²SCAN+rVV10. For the face's state against the deepest, beside the enthalpy of segregation, in 15 cases (C, S, Si and H), rev-vdW-DF2 was off by a mean 0.29 eV (23% of their mean size), and by 56% in the changes between them, which missed our mark. The first figure is 25% in RPBE, 25% in BEEF-vdW and 30% in r²SCAN+rVV10. Those on a lattice site were off by 0.70 eV (50%) and 0.75 eV (79%), against measurements that we had marked beforehand as weak.", "In random samples, the differences between a case's states and tops moved by a mean 0.01 eV (1% of their mean size) and at most 0.10 eV, in 174 cases, with two more k-points each way in rev-vdW-DF2. Lone atoms' formation energies then moved by a mean 0.01 eV (1% of their mean size) and at most 0.14 eV, in 171 cases. The Bader charges' grid wasn't tested.", "Our DFT code, a second code with its own datasets, differed on the energies between states and tops by a mean 0.02 eV (1% of their mean size) and at most 0.14 eV, in 122 cases, and in r²SCAN+rVV10 by a mean 0.02 eV (1% of their mean size) and at most 0.15 eV, in 122 cases. It didn't repeat the formation energies.", "On lattice sites, a larger slab moved those differences in rev-vdW-DF2 by a mean 0.11 eV (13% of their mean size) and at most 0.53 eV, in 18 cases, and the formation energies by a mean 0.09 eV (5% of their mean size) and at most 0.59 eV, in 20 cases.", "Between the atoms, a larger slab moved those differences in rev-vdW-DF2 by a mean 0.08 eV (4% of their mean size) and at most 0.37 eV, in 9 cases, and the formation energies by a mean 0.05 eV (4% of their mean size) and at most 0.20 eV, in 9 cases.", "With three times the starts, on the same potential, 1 of 119 states and 1 of 15 tops were new or over 0.05 eV lower."], "sites": [{"site_under_the_outermost_atoms_Å": 0.0, "the_guest_lies": "beside or over the vacancy, rather than in it", "formation_energy_eV": {"rev-vdW-DF2": 0.73, "RPBE": 0.56, "BEEF-vdW": 0.58, "r²SCAN+rVV10": 0.89, "range": "0.33 eV, 48% of their mean size", "signs": "agree"}, "energy_over_that_at_4.4_Å_eV": {"rev-vdW-DF2": -1.19, "RPBE": -1.38, "BEEF-vdW": -1.58, "r²SCAN+rVV10": -1.15, "range": "0.43 eV, 32% of their mean size", "signs": "agree"}, "in_rev-vdW-DF2": {"move_off_the_site_Å": 1.09, "height_over_the_clean_face's_outermost_atoms_Å": 0.55, "nearest_neighbours_Å": {"Ti": [2.78, 2.83, 2.93], "Si": [2.93, 3.15, 3.17, 3.25]}, "bader_charge_e": -0.28, "largest_move_of_a_film_atom_Å": 0.22, "it_and_its_neighbours_Å": "Ag 0.00 0.00 0.55; Ti -0.85 -1.16 -1.82; Ti -1.44 1.91 -0.97; Si 0.78 0.86 -2.14; Ti 2.27 -1.05 -0.98; Si 0.90 2.79 -0.62; Si 0.65 -2.90 -0.56; Si -3.04 0.01 -0.60"}}, {"site_under_the_outermost_atoms_Å": 0.6, "the_guest_lies": "in the site", "formation_energy_eV": {"rev-vdW-DF2": 1.02, "RPBE": 0.87, "BEEF-vdW": 0.95, "r²SCAN+rVV10": 1.14, "range": "0.27 eV, 27% of their mean size", "signs": "agree"}, "energy_over_that_at_4.4_Å_eV": {"rev-vdW-DF2": -0.89, "RPBE": -1.07, "BEEF-vdW": -1.21, "r²SCAN+rVV10": -0.9, "range": "0.32 eV, 31% of their mean size", "signs": "agree"}, "in_rev-vdW-DF2": {"move_off_the_site_Å": 0.76, "height_over_the_clean_face's_outermost_atoms_Å": 0.13, "nearest_neighbours_Å": {"Si": [2.52], "Ti": [2.71, 2.83, 3.0]}, "bader_charge_e": -0.43, "largest_move_of_a_film_atom_Å": 0.12, "it_and_its_neighbours_Å": "Ag 0.00 0.00 0.13; Si -0.19 -2.51 -0.01; Ti 1.64 1.83 -1.02; Ti -2.29 -1.24 -0.96; Ti -1.49 1.74 -1.80"}}, {"site_under_the_outermost_atoms_Å": 3.1, "the_guest_lies": "in the site", "formation_energy_eV": {"rev-vdW-DF2": 1.69, "RPBE": 1.73, "BEEF-vdW": 1.93, "r²SCAN+rVV10": 1.8, "range": "0.24 eV, 13% of their mean size", "signs": "agree"}, "energy_over_that_at_4.4_Å_eV": {"rev-vdW-DF2": -0.22, "RPBE": -0.22, "BEEF-vdW": -0.23, "r²SCAN+rVV10": -0.24, "range": "0.02 eV, 9% of their mean size", "signs": "agree"}, "in_rev-vdW-DF2": {"move_off_the_site_Å": 0.07, "height_over_the_clean_face's_outermost_atoms_Å": -3.05, "nearest_neighbours_Å": {"Si": [2.59, 2.61, 2.63, 2.7, 2.8, 3.08, 3.08, 3.1], "Ti": [2.71, 2.71, 2.85, 2.87, 2.92]}, "bader_charge_e": -0.61, "largest_move_of_a_film_atom_Å": 0.22, "it_and_its_neighbours_Å": "Ag 0.00 0.00 -3.05; Si -2.35 -1.03 -3.40; Si -0.68 -0.78 -0.66; Si 1.67 2.00 -3.37; Si -1.46 1.86 -4.36; Ti 0.93 1.17 -0.79; Ti -0.09 -2.11 -4.75; Si 2.22 -1.08 -4.37; Ti 0.79 0.91 -5.63; Ti -2.30 1.02 -1.67; Ti 1.56 -2.02 -1.64; Si 2.99 0.04 -2.35; Si -0.61 2.92 -2.31; Si -0.79 -2.93 -2.38"}}, {"site_under_the_outermost_atoms_Å": 4.4, "the_guest_lies": "in the site", "formation_energy_eV": {"rev-vdW-DF2": 1.91, "RPBE": 1.94, "BEEF-vdW": 2.16, "r²SCAN+rVV10": 2.04, "range": "0.25 eV, 12% of their mean size", "signs": "agree"}, "in_rev-vdW-DF2": {"move_off_the_site_Å": 0.16, "height_over_the_clean_face's_outermost_atoms_Å": -4.24, "nearest_neighbours_Å": {"Si": [2.49, 2.58, 2.65, 2.72, 2.87, 3.0], "Ti": [2.65, 2.74, 2.84, 2.92, 2.92]}, "bader_charge_e": -0.65, "largest_move_of_a_film_atom_Å": 0.21, "it_and_its_neighbours_Å": "Ag 0.00 0.00 -4.24; Si 0.87 1.23 -2.27; Si -0.10 -1.90 -5.99; Si 1.51 -1.83 -3.06; Ti -2.45 -0.91 -4.71; Si -2.20 1.12 -3.11; Ti 1.62 2.17 -4.66; Ti 2.31 -0.94 -5.60; Si 0.75 1.04 -6.81; Ti -1.51 2.08 -5.62; Ti -0.74 -0.85 -1.55; Si -0.78 -2.77 -3.40"}}], "doubts": ["Some of these results are doubtful; see the notes after them."], "notes_on_the_results": {"doubts": ["The state at 0.6 Å isn't the lowest that was found. A structure with one of the film's atoms moved by over 1.5 Å lies 0.22 eV lower, in rev-vdW-DF2 on the structures' mesh, and such structures weren't sought for themselves."]}, "run_times": ["a search with the learned potential PET-MAD, 5 runs (54 atoms): 48 to 78 s each on 16 vCPUs (AMD EPYC).", "rev-vdW-DF2 single point on a slab in our DFT code, 5 runs (54 atoms): 26 to 54 s each on 16 vCPUs (AMD EPYC, Intel Xeon).", "r²SCAN+rVV10 single point on a slab in our DFT code, 5 runs (54 atoms): 77 to 141 s each on 16 vCPUs (AMD EPYC, Intel Xeon)."]}